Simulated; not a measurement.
{"formula": "Sr2SiSe4", "space_group": "Pnma", "property": "spin–orbit splittings at the band edges", "method": {"name": "r²SCAN with spin–orbit coupling", "program": "dft", "known_error": "In our tests on 11 semiconductors with no atom heavier than tellurium, r²SCAN's split-off energies were typically 5% under the measured ones (in Carrier and Wei, arXiv:cond-mat/0403409), while its gaps are usually too narrow, and its spin splittings have had only one test against measurement (Sakano et al., arXiv:1205.3005)."}, "notes": ["The bands, and so the gap, were made self-consistent with spin–orbit coupling, with no atom moved.", "The crystal has an inversion, which with time reversal keeps every level twofold, so no band's spins are split.", "Coordinates of k are in the reciprocal axes of the conventional cell.", "The remaining notes are on the crystal's structure and ground state.", "The gap in r²SCAN+rVV10 is typically 20 to 30% too narrow, by our tests."], "structure": {"cell": {"a": 14.373, "b": 9.126, "c": 6.688}, "sites": [["Sr", "4a", 0, 0, 0], ["Sr", "4c", 0.2228, 0.25, 0.463], ["Si", "4c", 0.4043, 0.25, 0.8998], ["Se", "4c", 0.0522, 0.25, 0.726], ["Se", "4c", 0.4117, 0.25, 0.2377], ["Se", "8d", 0.1734, 0.553, 0.2711]], "relaxed_in": "r²SCAN+rVV10", "starting_structure": "a guess, made by putting other elements into another crystal's structure, and relaxing or resizing it with learned potentials"}, "values": {"r²SCAN_gap_without_the_coupling_eV": 2.9, "r²SCAN_gap_with_the_coupling_eV": 2.87, "valence_top_at": "near k = (0, 0, 0.42)", "conduction_bottom_at": "near k = (0, 0, 0.46)", "valence_spin_splitting_meV": 0, "valence_spin_splitting_coefficient_α_eV_Å": 0, "conduction_spin_splitting_meV": 0, "conduction_spin_splitting_coefficient_α_eV_Å": 0}, "ground_state": {"method": "r²SCAN+rVV10", "program": "dft", "energy_above_hull_meV_per_atom": 40, "magnetic_order": "none"}, "notes_on_the_results": {"notes": ["Without the coupling, neither edge is a threefold level that lies clear of the other bands, so no split-off energy is given.", "The remaining notes are on the crystal's structure and ground state.", "The crystal lies 40 meV per atom above another structure of this formula, one from our own calculations in space group P2_1."]}, "run_times": {"this_property": ["r²SCAN single point (28 atoms, 12 k-points): 13 s on 4 vCPUs (AMD EPYC).", "r²SCAN single point (28 atoms, 48 k-points): 12 s on 16 vCPUs (AMD EPYC).", "r²SCAN single point with band energies, 4 runs (28 atoms, 12 k-points): from 38 s (bands at 26 k-points) to 60 s (bands at 48 k-points) on 16 vCPUs (Intel Xeon), summing to 3.3 min.", "r²SCAN+SOC single point with band energies (28 atoms, 12 k-points, with a search for the band edges over many further k-points): 75 s on 16 vCPUs (Intel Xeon).", "Together these used 77 vCPU-minutes."]}}